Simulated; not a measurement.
{"subject": "Diffusion of one Zr adatom at an A step (with a square microfacet) of Re(0001)", "series": ["Adatoms at an A step (with a square microfacet) of Re(0001), in which the adatom changes", "Zr adatoms at an A step (with a square microfacet) of metals' close-packed faces, in which the substrate's metal changes"], "substrate": "The cell has Re₁₀₈ and one adatom, in 8.25 × 19.58 Å at 90°, and is 24.9 Å high. It was cut from the hcp crystal (a = 2.752 Å in r²SCAN+rVV10, and r²SCAN+rVV10's c/a of 1.618), with close-packed rows along x, and its lowest 54 atoms are held. The slab is the vicinal (1 0 -1 8) face, whose straight steps have no kinks and lie only four or five rows apart. The clean slab was relaxed in each semilocal method, also from one random shake, which found nothing lower by over 0.02 eV. No other reconstruction was tried, whatever the real face does.", "method": {"r²SCAN+rVV10": "Plane-wave PAW in the DFT code, with a cutoff of 450 eV (the middle of a smooth one), 4 × 2 k-points shifted off Γ, Gaussian smearing of 0.15 eV extrapolated to zero, and a dipole correction. Spin is collinear, with a free moment. Each site and saddle is converged to 0.03 eV/Å on DFT's own forces, and each saddle's DFT curvature along its path is negative or nearly zero, unless a doubt says otherwise. Forces had an SCF tolerance of 1e-6 eV an atom, which is looser than the default. Each energy had the default, and the program's search for lower electronic states.", "PBEsol": "Converged in the same way at its own lattice constant (-0.0%), with a cutoff of 420 eV. Its points began at r²SCAN+rVV10's, and it had no search of its own for other sites or paths.", "RPBE": "Converged in the same way at its own lattice constant (+1.2%), with a cutoff of 420 eV. Its points began at r²SCAN+rVV10's, and it had no search of its own for other sites or paths.", "search": "The learned potential PET-MAD-S v1.6.0, corrected to this case's 52 r²SCAN+rVV10 points, proposed the structures. From 17 unlike places it found 7 sites and traced 6 paths between sites, and 6 exchanges with one surface atom, of which DFT followed the lowest if it came within about 0.6 eV of the hops. Every energy here is DFT's, but which sites a saddle joins, and the stability of each point in other directions, rest on that corrected potential.", "left_out": "The energies have no zero-point or thermal part, and no spin–orbit coupling. The cell is neutral, and the surface has no defects but those named."}, "known_errors": ["Against 5 measured barriers along steps, r²SCAN+rVV10's median error is 35% (0.27 eV), and against 10 measured Ehrlich–Schwoebel barriers it is 0.15 eV (120% of their mean size), with 0.68 eV the worst. PBEsol's are 39% and 136%, and RPBE's 30% and 98%. Always guessing the median measured value would err by 18% and 0.05 eV (44%), so both miss our marks. It was noticed afterwards that one measured descent probably counts from a trap at the step's brink. Counted so, r²SCAN+rVV10's median error falls to 0.10 eV (85%), which still misses. Real steps have kinks, at which descent can be easier. On flat faces, mostly of metals, r²SCAN+rVV10's barriers have a median error of 26% against 87 measurements, which misses our mark of 20%.", "Against 26 measured adsorption energies of metal atoms, nearly all on metals, r²SCAN+rVV10's median error is 26% (0.53 eV; always guessing the measured median gives 15%), and it binds too strongly in 21. That misses our mark of 10%.", "A harder search from other starts, begun on another potential, was made for 7 random cases of this sort (1 slower one had not ended, and may do worse). It changed none of 27 barriers by over 0.03 eV, and 1 more had a value in only one of the searches. Rearranged structures are only met by chance, and it met one over 0.1 eV below the usual search's lowest in none of those cases.", "In 4 random cases at steps, one more layer with a finer k-mesh and more vacuum changed barriers by a mean of 0.02 eV (4% of their mean size) and at most 0.05 eV, and adsorption energies by a mean of 0.01 eV (1% or less of their mean size) and at most 0.01 eV. It changed one case's Ehrlich–Schwoebel barriers by more, from +0.09 to -0.06 eV by a hop, and from -0.07 to -0.16 by exchange. Wider terraces weren't tried. "], "meanings": "An adsorption energy is from the clean slab and the free atom, and is negative where the atom binds. The terrace's hop runs along the step, between the first and second rows behind the edge's own. A barrier for descending counts from the lowest site at the brink, or from the terrace's if the brink has none. An Ehrlich–Schwoebel barrier is the descent's saddle less that of the terrace's hop. In an exchange the adatom takes the place of an atom of the edge, and pushes it out to the step's foot. Exchange on the terrace and along the foot isn't covered, though on some (100) faces it is the terrace's easier move.", "energies_eV": {"barrier for hopping along the step's foot": {"r²SCAN+rVV10": 0.146, "PBEsol": 0.175, "RPBE": 0.17}, "barrier for descending by a hop": {"r²SCAN+rVV10": 0.746, "PBEsol": 0.794, "RPBE": 0.696}, "Ehrlich–Schwoebel barrier, by a hop": {"r²SCAN+rVV10": 0.836, "PBEsol": 0.831, "RPBE": 0.758}, "barrier for descending by exchange": {"r²SCAN+rVV10": 0.824, "PBEsol": 0.864, "RPBE": 0.79}, "Ehrlich–Schwoebel barrier, by exchange": {"r²SCAN+rVV10": 0.913, "PBEsol": 0.901, "RPBE": 0.851}, "energy at the step's foot, from the terrace": {"PBEsol": -1.151, "RPBE": -1.017}, "adsorption energy at the step's foot": {"r²SCAN+rVV10": -7.439, "PBEsol": -8.172, "RPBE": -6.883}}, "agreement_between_methods": ["The barrier for hopping along the step's foot spans 0.029 eV among these 3 methods, or 18% of their mean size.", "The adsorption energy at the step's foot spans 1.289 eV among these 3 methods, or 17% of their mean size.", "Of descent by a hop and descent by exchange, descent by a hop is lower in r²SCAN+rVV10, PBEsol and RPBE.", "They agree on the sign of each energy that more than one of them gives."], "rates_per_second": {"about": "At 25, 100, 250 and 400 °C, for crossing one copy of that saddle from the site that its barrier counts from, by transition-state theory with no tunnelling or recrossing. Every method takes r²SCAN+rVV10's prefactors, which treat the adatom alone, on a held slab, as a quantum harmonic oscillator. The prefactors haven't been checked against measurements, and an error of 0.1 eV in a barrier changes a rate 49-fold at 25 °C and 5.6-fold at 400 °C.", "hopping on the terrace": {"prefactor": "2.0e12, 2.0e12, 2.0e12, 2.0e12 (from vibrations of 2.4, 2.7 and 7.0 THz at the site, and 3.5 and 6.6 THz across the saddle)", "note": "The barrier is under 3 kT from 250 °C in r²SCAN+rVV10, PBEsol and RPBE. The motion is then no longer by separate hops, and the rate is only a scale.", "r²SCAN+rVV10": "1.2e10, 3.3e10, 1.1e11, 2.0e11", "PBEsol": "1.2e10, 3.4e10, 1.1e11, 2.1e11", "RPBE": "1.6e10, 4.2e10, 1.3e11, 2.3e11", "fastest_over_slowest": "1.4, 1.3, 1.2, 1.1"}, "hopping along the step's foot": {"prefactor": "2.3e12, 2.3e12, 2.3e12, 2.3e12 (from vibrations of 2.5, 3.2 and 5.8 THz at the site, and 3.3 and 6.2 THz across the saddle)", "note": "The barrier is under 3 kT from 400 °C in r²SCAN+rVV10 and RPBE. The motion is then no longer by separate hops, and the rate is only a scale.", "r²SCAN+rVV10": "7.8e9, 2.5e10, 9.0e10, 1.9e11", "PBEsol": "2.5e9, 1.0e10, 4.7e10, 1.1e11", "RPBE": "3.1e9, 1.2e10, 5.3e10, 1.2e11", "fastest_over_slowest": "3.1, 2.5, 1.9, 1.6"}, "descending by a hop": {"prefactor": "2.3e12, 2.3e12, 2.3e12, 2.3e12 (from vibrations of 2.3, 2.9 and 6.7 THz at the site, and 3.1 and 6.2 THz across the saddle)", "r²SCAN+rVV10": "5.7e-1, 1.9e2, 1.5e5, 6.0e6", "PBEsol": "8.8e-2, 4.4e1, 5.2e4, 2.6e6", "RPBE": "4.0e0, 9.2e2, 4.5e5, 1.4e7", "fastest_over_slowest": "45, 21, 8.8, 5.4"}, "descending by exchange": {"prefactor": "2.0e12, 2.0e12, 2.0e12, 2.0e12 (assumed to be that for hopping on the terrace, so these rates may be tenfold off or more)", "r²SCAN+rVV10": "2.4e-2, 1.5e1, 2.3e4, 1.3e6", "PBEsol": "5.0e-3, 4.3e0, 9.4e3, 6.7e5", "RPBE": "8.8e-2, 4.3e1, 4.9e4, 2.4e6", "fastest_over_slowest": "18, 10, 5.2, 3.6"}}, "sites_and_saddles_in_r²SCAN+rVV10": {"terrace site": {"nearest_neighbours_A": "1 Re at 2.59, 2 Re at 2.62", "distance_beyond_the_edge's_row_A": -3.17, "height_over_the_edge's_row_A": 2.16, "most_displaced_atom_of_the_slab": "Re, by 0.09 Å", "adatom's_Bader_charge_e": 1.08, "adatom's_Hirshfeld_moment_muB": 0.0, "change_in_the_work_function_eV": -0.6, "atoms_around_the_adatom_A": "Zr 0.00 0.00 0.00; Re 0.00 -1.11 -2.34; Re 1.41 1.30 -1.78; Re -1.42 1.30 -1.78; Re 2.73 -1.03 -2.34; Re -2.74 -1.03 -2.34; Re 0.00 3.53 -1.39; Re 0.00 0.95 -4.00"}, "saddle on the terrace": {"nearest_neighbours_A": "1 Re at 2.51, 1 Re at 2.53", "distance_beyond_the_edge's_row_A": -3.47, "height_over_the_edge's_row_A": 2.14, "most_displaced_atom_of_the_slab": "Re, by 0.15 Å", "adatom's_Bader_charge_e": 1.06, "adatom's_Hirshfeld_moment_muB": 0.24, "cell's_moment_muB": 0.36, "change_in_the_work_function_eV": -0.61, "adatom's_rough_share_of_the_motion_along_the_path": 0.93, "atoms_around_the_adatom_A": "Zr 0.00 0.00 0.00; Re 0.71 1.70 -1.71; Re -0.77 -0.81 -2.27; Re -2.07 1.53 -1.69; Re 2.04 -0.75 -2.21; Re -0.69 3.88 -1.31; Re 3.44 1.56 -1.77; Re -0.70 1.25 -3.93; Re -3.46 -0.75 -2.25"}, "site at the brink": {"energy_over_the_terrace_site_eV": 0.222, "nearest_neighbours_A": "1 Re at 2.53, 2 Re at 2.63", "distance_beyond_the_edge's_row_A": -1.25, "height_over_the_edge's_row_A": 2.03, "most_displaced_atom_of_the_slab": "Re, by 0.23 Å", "adatom's_Bader_charge_e": 1.05, "adatom's_Hirshfeld_moment_muB": 0.0, "change_in_the_work_function_eV": -0.61, "atoms_around_the_adatom_A": "Zr 0.00 0.00 0.00; Re 0.00 1.91 -1.66; Re 1.42 -0.66 -2.11; Re -1.43 -0.66 -2.11; Re 2.74 1.61 -1.65; Re -2.76 1.62 -1.65; Re -0.01 -2.93 -2.67"}, "saddle of the descent by a hop": {"energy_over_the_terrace_site_eV": 0.968, "nearest_neighbours_A": "2 Re at 2.47", "distance_beyond_the_edge's_row_A": 0.85, "height_over_the_edge's_row_A": 1.76, "most_displaced_atom_of_the_slab": "Re, by 0.14 Å", "adatom's_Bader_charge_e": 0.94, "adatom's_Hirshfeld_moment_muB": 0.0, "change_in_the_work_function_eV": -0.62, "adatom's_rough_share_of_the_motion_along_the_path": 0.96, "atoms_around_the_adatom_A": "Zr 0.00 0.00 0.00; Re 1.49 -0.51 -1.90; Re -1.50 -0.51 -1.90; Re 0.00 -2.77 -2.29; Re 1.38 1.66 -3.49; Re -1.38 1.66 -3.49; Re 0.00 -0.73 -4.04"}, "saddle of the descent by exchange": {"energy_over_the_terrace_site_eV": 1.046, "nearest_neighbours_A": "1 Re at 2.59, 1 Re at 2.67, 1 Re at 2.74, 1 Re at 2.95", "distance_beyond_the_edge's_row_A": -0.66, "height_over_the_edge's_row_A": 1.51, "most_displaced_atom_of_the_slab": "Re, by 1.40 Å, with its neighbours 1 Re at 2.41, 1 Re at 2.43, 1 Re at 2.55, 1 Re at 2.66, 1 Zr at 2.67 Å", "adatom's_Bader_charge_e": 1.09, "adatom's_Hirshfeld_moment_muB": 0.0, "change_in_the_work_function_eV": -0.4, "adatom's_rough_share_of_the_motion_along_the_path": 0.24, "atoms_around_the_adatom_A": "Zr 0.00 0.00 0.00; Re 1.21 -1.48 -1.75; Re -1.16 2.02 -1.31; Re -1.62 -1.38 -1.74; Re 2.45 0.97 -1.33; Re -3.20 0.72 -1.19; Re 1.09 0.66 -3.39; Re -1.63 0.68 -3.43"}, "site at the step's foot": {"nearest_neighbours_A": "1 Re at 2.62, 1 Re at 2.70, 1 Re at 2.80, 1 Re at 2.95, 1 Re at 3.02", "distance_beyond_the_edge's_row_A": 2.43, "height_over_the_edge's_row_A": 0.16, "most_displaced_atom_of_the_slab": "Re, by 0.19 Å", "adatom's_Bader_charge_e": 1.23, "adatom's_Hirshfeld_moment_muB": 0.0, "change_in_the_work_function_eV": -0.33, "atoms_around_the_adatom_A": "Zr 0.00 0.00 0.00; Re 0.91 -0.33 -2.43; Re 0.88 -2.48 -0.61; Re -0.56 2.05 -1.82; Re -1.93 -0.27 -2.22; Re -1.86 -2.27 -0.69; Re 2.21 2.03 -1.88; Re -0.53 -2.61 -2.85"}, "saddle along the step's foot": {"energy_over_the_terrace_site_eV": -1.011, "nearest_neighbours_A": "1 Re at 2.55, 1 Re at 2.71, 2 Re at 2.87", "distance_beyond_the_edge's_row_A": 2.66, "height_over_the_edge's_row_A": 0.05, "most_displaced_atom_of_the_slab": "Re, by 0.29 Å", "adatom's_Bader_charge_e": 1.24, "adatom's_Hirshfeld_moment_muB": 0.0, "change_in_the_work_function_eV": -0.32, "adatom's_rough_share_of_the_motion_along_the_path": 0.95, "atoms_around_the_adatom_A": "Zr 0.00 0.00 0.00; Re 0.00 -0.61 -2.48; Re 0.00 -2.65 -0.56; Re -1.40 1.78 -1.77; Re 1.40 1.78 -1.77; Re -2.77 -0.51 -2.15; Re 2.77 -0.51 -2.15; Re -2.70 -2.55 -0.63; Re 2.70 -2.55 -0.63"}}, "clean_surface": {"work_function_eV": {"r²SCAN+rVV10": 4.76, "PBEsol": 4.76, "RPBE": 4.5}}, "free_atom": {"moment_muB": {"r²SCAN+rVV10": 4.0, "PBEsol": 4.0, "RPBE": 2.0}, "note": "Each is that method's lowest state, while the real atom has 2 unpaired electrons (by ASE's table)."}, "run_times": ["r²SCAN+rVV10 relaxation of a bulk metal in the DFT code (2 atoms): 15 s on 8 vCPUs (AMD EPYC).", "r²SCAN+rVV10 relaxation of a clean slab (108 atoms): 1,430 s on 16 vCPUs (Intel Xeon).", "search for sites and paths on the learned potential PET-MAD-S v1.6.0 (109 atoms): 833 s on 8 vCPUs (Intel Xeon).", "r²SCAN+rVV10 single points that steer the search in the DFT code, 7 runs (109 atoms): 21 to 40 s each on one H100.", "search for sites and paths on the learned potential PET-MAD-S v1.6.0, corrected to the DFT points so far, 4 runs (109 atoms): 470 to 786 s each on 8 vCPUs (AMD EPYC, Intel Xeon).", "r²SCAN+rVV10 points that settle a minimum, and its search for lower states, in the DFT code, 4 runs (109 atoms): 87 to 143 s each on one H100.", "r²SCAN+rVV10 points that settle a saddle, and its search for lower states, in the DFT code, 5 runs (109 atoms): 87 to 144 s each on one H100.", "r²SCAN+rVV10 single point of a clean slab, with the search for lower states, in the DFT code (108 atoms): 2,062 s on 16 vCPUs (Intel Xeon).", "r²SCAN+rVV10 states of a free atom in the DFT code (1 atoms): 291 s on 8 vCPUs (AMD EPYC).", "r²SCAN+rVV10 single points for the adatom's vibrations in the DFT code, 6 runs (109 atoms): 33 to 99 s each on one H100.", "PBEsol relaxation of a bulk metal in the DFT code (2 atoms): 9 s on 8 vCPUs (AMD EPYC).", "PBEsol relaxation of a clean slab, 2 runs (108 atoms): 100 to 880 s each on 16 vCPUs (Intel Xeon 6975P-C).", "PBEsol single point of a clean slab, with the search for lower states, in the DFT code (108 atoms): 758 s on 16 vCPUs (Intel Xeon).", "PBEsol states of a free atom in the DFT code (1 atoms): 100 s on 8 vCPUs (AMD EPYC).", "PBEsol points that settle a minimum, and its search for lower states, in the DFT code, 3 runs (109 atoms): 49 to 67 s each on one H100.", "PBEsol points that settle a saddle, and its search for lower states, in the DFT code, 5 runs (109 atoms): 67 to 90 s each on one H100.", "RPBE relaxation of a bulk metal in the DFT code (2 atoms): 8 s on 8 vCPUs (AMD EPYC).", "RPBE relaxation of a clean slab, 2 runs (108 atoms): 94 to 1,008 s each on 16 vCPUs (Intel Xeon, Intel Xeon 6975P-C).", "RPBE single point of a clean slab, with the search for lower states, in the DFT code (108 atoms): 627 s on 16 vCPUs (Intel Xeon).", "RPBE states of a free atom in the DFT code (1 atoms): 22 s on 8 vCPUs (AMD EPYC).", "RPBE points that settle a minimum, and its search for lower states, in the DFT code, 3 runs (109 atoms): 53 to 76 s each on one H100.", "RPBE points that settle a saddle, and its search for lower states, in the DFT code, 5 runs (109 atoms): 60 to 111 s each on one H100."]}